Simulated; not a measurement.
{"material": "P31c Si₃N₄(10-10) on Fm-3m NiSi₂(110), which rearranged", "what": "A dielectric film's permittivity, and the inverse capacitance of its ideal interface, calculated in r²SCAN+rVV10", "check_against_measurements": "The interface capacitance from this method failed its check against measurements, so it is only an ideal, abrupt interface's and shouldn't be taken for a real device's. On six measured capacitors it did worse than guessing, being about 60 m²/F too low for two of amorphous Al₂O₃, for which sapphire stood in, and from 7 too low to 9 too high for the others. The permittivities were far better than guessing, but also missed the bars that were set beforehand: the static one through a few crystals with soft modes, and the electronic one narrowly.", "cell": {"method": "Both lattices are from r²SCAN+rVV10 in VASP, and the electrode is strained to fit the film. This is the pair's smallest fit, whose faces needn't be those that would grow. The learned potential PET-MAD, with D3's dispersion, relaxed 32 placings and chose the endings and how the two lie. r²SCAN+rVV10 in our DFT code then relaxed the stack to 0.01 eV/Å, within any symmetry that it nearly had, and with the electrode's last 3 Å held where that potential left it. The DFT runs have no spin. It wasn't searched for unstable modes, and nothing tests whether the two would react.", "film": {"bulk_lattice_lengths_A": [7.744, 7.744, 5.614], "atoms": 112, "thickness_between_outer_atoms_A": 26.3, "plane_at_the_interface_before_relaxing": "1 Si"}, "electrode": {"bulk_lattice_lengths_A": [5.375, 5.375, 5.375], "atoms": 30, "thickness_between_outer_atoms_A": 9.0, "plane_at_the_interface_before_relaxing": "2 Ni and 4 Si", "strain_in_the_plane": "+4.5% and +1.9%"}, "shortest_distance_across": "1.76 Å, from the electrode's Si to the film's N"}, "warnings": ["Some of these results are doubtful; see the notes after them."], "definitions": "The permittivity is along the film's normal. For a film of thickness t, 1/C per area is t/(ε ε₀) plus this one interface's inverse capacitance, and a capacitor's other interface adds its own. t counts from where the film would begin if all its atoms had the density of its middle, and each Å by which that plane is moved into the film adds 11.29/ε m²/F. A negative value only means that the film acts thinner than t. The added oxide thickness is the same quantity in Å of SiO₂. The electrode's imperfect screening is included. A small part of that, the Fermi level's rise within its bands, was worked out from its levels outside the program. Here t counts from -0.05 Å above the electrode's highest atom. Our DFT code's own output counts t from the input's dielectric_boundary, midway between the two sides, and lacks that small part, so it prints another value.", "with_relaxed_ions": {"method": "r²SCAN+rVV10, on 5×4 k-points with 0.15 eV of Gaussian smearing. A charged sheet over the film draws in 3×10¹² electrons per cm², and the values come from a straight line through the potential's change in the film. The ions relax in its field, at 0 K, with the film free along its normal and in shear but clamped in its plane. Constant forces cancel those that the first relaxation left.", "program": "Our DFT code (PAW, 500 eV)", "known_error": "The permittivity was a median of 4% from measurements at room temperature, on 39 crystals, but four of the five measured above 30 came out 18 to 110% too high. The inverse capacitance failed its check, and in trials on about 40 stacks a thicker film, a tighter relaxation or an electrode's finer k-mesh moved it by up to 0.8 m²/F, but for one that then fell into another structure.", "errors_from_the_lines_bend_and_any_leak_alone": {"permittivity": 0.01, "inverse_capacitance_m2_per_F": 0.02}, "static_permittivity": 7.84, "inverse_interface_capacitance_m2_per_F": 0.3, "added_oxide_thickness_A": 0.1}, "with_frozen_ions": {"method": "r²SCAN+rVV10, on 5×4 k-points with 0.15 eV of Gaussian smearing. A charged sheet over the film draws in 3×10¹² electrons per cm², and the values come from a straight line through the potential's change in the film. The ions are frozen.", "program": "Our DFT code (PAW, 500 eV)", "known_error": "The permittivity was 5% too high on average, against 36 measured crystals. This inverse capacitance wasn't compared with measurements. A k-mesh twice as fine moved it by up to 0.3 m²/F on ten electrodes. VASP repeated it within 0.5 on five of the six stacks that had a value in both codes.", "errors_from_the_lines_bend_and_any_leak_alone": {"permittivity": 0.007, "inverse_capacitance_m2_per_F": 0.06}, "electronic_permittivity": 4.07, "inverse_interface_capacitance_m2_per_F": 0.0, "added_oxide_thickness_A": 0.0}, "bulk_crystal": {"method": "The dielectric response of the film's bulk crystal in r²SCAN+rVV10, along the film's normal, at 0 K and in a fixed cell", "program": "our DFT code", "known_error": "Against measurements, the electronic value was 5% too high on average (41 crystals). The static one was a median of 5% off (43), but up to 60% too high where a mode is soft, and over three times too high in rutile.", "pressure_at_this_lattice_GPa": 0.0, "static_permittivity": 7.84, "electronic_permittivity": 4.07}, "structure": {"about": "As relaxed above. The first 112 atoms are the film's.", "cell_in_the_plane_A": [[5.614, 0.0], [0.0, 7.744]], "symbols": "Si Si N N N N N Si Si Si Si N N N N N N Si Si Si Si N N N N N Si Si Si Si N N N N N Si Si Si Si N N N N N N Si Si Si Si N N N N N Si Si Si Si N N N N N Si Si Si Si N N N N N N Si Si Si Si N N N N N Si Si Si Si N N N N N Si Si Si Si N N N N N N Si Si Si Si N N N N N Si Si Ni Si Si Ni Si Si Ni Si Si Ni Si Si Ni Si Si Ni Si Si Ni Si Si Ni Si Si Ni Si Si Ni Si Si", "positions_A": "5.58 4.62 41.14; 2.66 6.18 40.51; 1.60 4.91 40.99; 4.29 5.49 40.67; 2.21 7.68 40.87; 0.09 3.00 40.64; 2.96 2.42 40.29; 1.69 3.42 40.03; 4.46 2.54 39.53; 4.42 5.42 38.85; 2.67 0.83 39.55; 4.35 0.97 38.86; 2.91 6.15 38.70; 1.59 3.83 38.35; 4.47 3.80 38.33; 0.18 6.28 38.35; 1.47 1.09 38.25; 5.59 0.21 37.94; 1.61 5.46 37.82; 1.61 2.51 37.27; 4.44 3.49 36.66; 0.22 2.60 36.23; 3.01 2.59 36.26; 5.31 -0.01 36.22; 1.55 5.56 36.10; 4.33 5.01 35.80; 5.61 6.16 35.55; 5.60 1.30 35.13; 2.80 5.19 34.97; 2.79 2.25 34.57; 1.52 1.11 34.30; 4.32 1.63 34.00; 2.49 3.83 33.94; 0.20 6.51 33.85; 3.02 6.46 33.80; 1.63 7.38 33.39; 4.44 6.39 32.82; 4.44 1.58 32.27; 2.80 4.05 32.25; 4.34 4.85 32.01; 3.02 2.41 31.72; 1.64 7.70 31.69; 4.45 7.70 31.69; 0.21 2.41 31.68; 1.52 4.85 31.39; 5.61 4.05 31.15; 1.64 1.58 31.12; 1.64 6.38 30.57; 4.44 7.38 30.00; 0.22 6.45 29.58; 3.02 6.49 29.56; 5.29 3.83 29.46; 1.52 1.64 29.39; 4.33 1.11 29.08; 5.61 2.25 28.81; 5.61 5.17 28.43; 2.80 1.30 28.26; 2.80 6.12 27.88; 1.52 4.98 27.61; 4.33 5.51 27.30; 2.48 7.70 27.23; 0.21 2.61 27.13; 3.02 2.58 27.11; 1.64 3.51 26.69; 4.44 2.51 26.11; 4.44 5.45 25.57; 2.80 0.17 25.54; 4.33 0.98 25.30; 3.02 6.28 25.01; 1.64 3.82 24.99; 4.45 3.82 24.99; 0.21 6.28 24.97; 1.52 0.98 24.69; 5.60 0.17 24.44; 1.64 5.45 24.41; 1.63 2.51 23.87; 4.44 3.51 23.29; 0.21 2.58 22.88; 3.02 2.62 22.86; 5.29 -0.05 22.76; 1.52 5.51 22.68; 4.33 4.98 22.38; 5.61 6.12 22.11; 5.60 1.30 21.72; 2.80 5.17 21.56; 2.80 2.25 21.17; 1.52 1.11 20.90; 4.33 1.65 20.60; 2.48 3.82 20.52; 0.22 6.48 20.42; 3.02 6.45 20.40; 1.64 7.38 19.98; 4.44 6.38 19.41; 4.44 1.59 18.87; 2.80 4.04 18.83; 4.33 4.85 18.59; 3.02 2.40 18.29; 1.64 7.69 18.29; 4.45 -0.04 18.30; 0.22 2.41 18.26; 1.53 4.85 17.98; 0.00 4.05 17.74; 1.63 1.57 17.70; 1.63 6.38 17.16; 4.44 7.39 16.61; 0.20 6.45 16.19; 3.03 6.48 16.18; 5.32 3.83 16.05; 1.50 1.58 15.96; 4.31 1.11 15.67; 5.59 2.25 15.37; 2.78 1.27 14.79; 1.56 5.27 6.13; 3.01 7.21 6.00; 0.11 7.21 6.00; 4.37 7.20 7.98; 0.12 5.26 7.86; 3.01 5.26 7.86; 1.56 5.26 9.69; 2.94 7.19 9.76; 0.24 7.21 9.74; 4.48 7.19 11.54; 0.07 5.21 11.57; 2.95 5.40 11.61; 1.46 4.98 13.34; 3.16 5.91 14.52; 5.48 5.22 14.98; 1.56 1.40 6.13; 3.01 3.34 6.00; 0.11 3.34 6.00; 4.37 3.33 7.98; 0.12 1.39 7.86; 3.01 1.39 7.86; 1.57 1.39 9.71; 2.89 3.32 9.74; 0.17 3.32 9.80; 4.20 3.37 11.61; 0.67 0.93 11.93; 3.10 1.32 11.57; 2.43 7.46 13.06; 2.94 3.30 13.49; 0.27 2.96 13.14"}, "notes_on_the_results": {"warnings": ["The electrode's bonds have changed by 0.43 Å rms since it was joined, so it may no longer have the named structure.", "At the interface, 1 Si and 1 Ni of the electrode's atoms lost at least half of their bonds within it.", "The two sides' outermost atoms pass each other by 0.2 Å, so the interface isn't quite abrupt."]}, "run_times": ["structure search with the learned potential PET-MAD and D3 (142 atoms): 583 s on 16 vCPUs (AMD EPYC).", "r²SCAN+rVV10 relaxation of the stack in our DFT code (142 atoms): 488 s on 16 vCPUs (AMD EPYC).", "r²SCAN+rVV10 gating of the stack with frozen ions in our DFT code (142 atoms): 491 s on 16 vCPUs (AMD EPYC).", "r²SCAN+rVV10 gating of the stack with relaxed ions in our DFT code (142 atoms): 1,455 s on 32 vCPUs (AMD EPYC).", "r²SCAN+rVV10 dielectric response of the bulk crystal in our DFT code (28 atoms): 87 s on 16 vCPUs (AMD EPYC)."]}